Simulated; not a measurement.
{"title": "PH₃(g) → PH₂* + H*, at the two atoms of one dimer (bare Si and bare Si) on Si(001)-2×1, with one As atom in the nearest like top site that isn't bonded to the site", "sort": "dissociative adsorption", "process": "epitaxy on Si from the vapour, or its doping, pretreatment or contamination", "equation": "PH₃(g) → PH₂* + H*", "surface": "Si(001)-2×1, with one As atom in the nearest like top site that isn't bonded to the site: rows of dimers, eight to a cell. It is clean. The site is the two atoms of one dimer (Si and Si), which are bare. In the equation, * marks a group on the surface.", "molecules": ["phosphine"], "series": [{"series": "dissociative adsorption, as a guest atom changes (reaction: PH₃(g) → PH₂* + H*; crystal: Si; face: (001)-2×1; cover of the other sites: none; at the two atoms of one dimer (bare Si and bare Si))", "what_changes": "a guest atom", "here": "with one As atom in the nearest like top site that isn't bonded to the site"}, {"series": "dissociative adsorption, as the reaction changes (crystal: Si; face: (001)-2×1; cover of the other sites: none; a guest atom: with one As atom in the nearest like top site that isn't bonded to the site; at the two atoms of one dimer (bare Si and bare Si))", "what_changes": "the reaction", "here": "PH₃(g) → PH₂* + H*"}], "method": {"slab": "The slab has 7 atomic layers, and was built at the bulk's r²SCAN+rVV10 lattice constants. Its lowest two layers are held, as is the underside's ending of H. The top's reconstruction and cover were chosen, and weren't tested against others. For this record DFT relaxed all but the 64 held atoms of the slab's 144 (Si₁₁₁AsH₃₂), in a periodic cell of 15.37 by 15.37 Å at 90° (2.36 nm²) that is 25 Å high.", "dft": "Plane-wave PAW DFT in our DFT code, with a cutoff of 510 eV (around which the plane waves fade out), the single k-point (0.25, 0.25), Gaussian smearing of 0.02 eV and a dipole correction. Each gas is one molecule in a box, at the same cutoff. Structures were converged on r²SCAN+rVV10's own forces, to 0.03 eV/Å unless a doubt says otherwise, by our optimiser, in which a learned potential only chooses the next point. Each energy is then a single point with a search for lower electronic states, magnetic ones included. The values in HSE06-D3(BJ), rev-vdW-DF2 and RPBE are such single points on r²SCAN+rVV10's structures, and not those methods' own minima or saddles. RPBE has no dispersion term, so can put a state that dispersion binds, as it does a large adsorbed molecule, far too high.", "search": "Paths were searched with the potential PET-MAD (PET-MAD-S 1.6, learned from r²SCAN without spin), with D3(BJ) added. From 2 choices of reacting atoms it relaxed 206 poses with the bonds half made, tried to climb from 18 of them to saddles, and drove the bonds from 20 other starts, and found 28 paths, repeats included. Some of those tries were on this slab with its other bare atoms of group IV capped by H, since the potential can let them catch the fragments. A saddle from there was only a first guess on the bare slab. 3 of the lowest paths were then tried in DFT. The record gives one that runs downhill from the gas if there is one, and otherwise the lowest, preferring those without side reactions. Each saddle has a negative curvature in DFT, and was followed down on both sides. A lower path, or another reaction altogether, may exist. Any barrier between the gas and the path's start wasn't searched for in DFT.", "zero_point_terms": "They are harmonic, from the vibrations of 10 atoms at and around the reacting bonds, with all the others held. Each is for r²SCAN+rVV10's own states, and needn't suit a method whose value is between others. ", "warnings": "The optimiser's points go through the program's interface for dynamics, which can warn of a trajectory's energy whenever the search jumps to an unrelated structure. A real change of electronic state at a given structure shows against its single point, and is then listed as a doubt."}, "known_errors": ["This sort of step missed our check against measurements. Against 3 measured activation energies of hydrides' and HCl's sticking on Si(001) and Ge(001), with zero-point terms added and the lowest of our mechanisms for each, r²SCAN+rVV10 was off by 0.33 eV on average (98% of their mean size), and too low in each. On the same structures the error was 0.26 eV (77%) in HSE06-D3(BJ), 0.21 eV (62%) in rev-vdW-DF2, 0.19 eV (57%) in RPBE. An apparent activation energy of sticking is only a rough measure of the saddle's energy from the gas.", "In 94 random steps of this kind, a second search with two to four times the tries found a path more than 0.1 eV lower, or one with no barrier, in 6, where barriers averaged 1.0 eV. Six slower ones hadn't ended, and neither search can find a mechanism that wasn't among its routes.", "On our structures, mostly of non-metals, VASP's single points repeated 133 of r²SCAN+rVV10's barriers to 0.008 eV on average (1% of their mean size), and 159 reaction energies to 0.012 eV (1%). A finer k-mesh moved such values by under 0.01 eV on average (under 1%), and by 0.17 eV at most.", "Energies are electronic ones, extrapolated to no smearing, with no zero-point, thermal or entropy terms and no spin–orbit coupling. They hold for this slab and coverage, and the slab's size wasn't varied for this case."], "doubts": ["Some of these results are doubtful; see the notes after them."], "reacting_bonds": {"site_and_mechanism": "PH₂ goes to a surface Si atom and H to the other", "bonds_to_form": ["P145–Si12", "H146–Si11"], "bonds_to_break": ["P145–H146"]}, "outcome": "One saddle was found on the path.", "values": [{"quantity": "barrier", "definition": "The energy of the saddle less that of the adsorbed complex. The path itself starts 0.10 eV above the latter, and no barrier between those two was calculated.", "eV": {"r²SCAN+rVV10": 0.76, "HSE06-D3(BJ)": 0.82, "rev-vdW-DF2": 0.73, "RPBE": 0.7}, "agreement": "The slab's 3 methods with dispersion span 0.09 eV, or 12% of r²SCAN+rVV10's value.", "zero_point_term_to_add_eV": {"r²SCAN+rVV10": -0.09}}, {"quantity": "saddle's energy from the gas", "definition": "The energy of the saddle less that of the reactants apart. It's negative where the saddle lies below the gas's level.", "eV": {"r²SCAN+rVV10": -0.56, "HSE06-D3(BJ)": -0.61, "rev-vdW-DF2": -0.42, "RPBE": -0.03}, "agreement": "The slab's 3 methods with dispersion agree on the sign, and span 0.19 eV, or 34% of r²SCAN+rVV10's value.", "zero_point_term_to_add_eV": {"r²SCAN+rVV10": 0.0}}, {"quantity": "reverse barrier", "definition": "The energy of the saddle less that of the path's end.", "eV": {"r²SCAN+rVV10": 1.88, "HSE06-D3(BJ)": 1.87, "rev-vdW-DF2": 1.78, "RPBE": 1.79}, "agreement": "The slab's 3 methods with dispersion span 0.10 eV, or 5% of r²SCAN+rVV10's value.", "zero_point_term_to_add_eV": {"r²SCAN+rVV10": -0.06}}, {"quantity": "adsorption energy", "definition": "The energy of the adsorbed complex less that of the reactants apart. It's negative where the gas binds, before it reacts. Only places near the reacting sites were searched.", "eV": {"r²SCAN+rVV10": -1.32, "HSE06-D3(BJ)": -1.44, "rev-vdW-DF2": -1.15, "RPBE": -0.73}, "agreement": "The slab's 3 methods with dispersion agree on the sign, and span 0.29 eV, or 22% of r²SCAN+rVV10's value. RPBE, without dispersion, has the same sign as r²SCAN+rVV10.", "zero_point_term_to_add_eV": {"r²SCAN+rVV10": 0.09}}, {"quantity": "reaction energy", "definition": "The energy of the path's end less that of the reactants apart. It's negative where the step releases energy. The product is the minimum in which this path ends, and may not be the lowest.", "eV": {"r²SCAN+rVV10": -2.43, "HSE06-D3(BJ)": -2.48, "rev-vdW-DF2": -2.2, "RPBE": -1.83}, "agreement": "The slab's 3 methods with dispersion agree on the sign, and span 0.28 eV, or 12% of r²SCAN+rVV10's value. RPBE, without dispersion, has the same sign as r²SCAN+rVV10.", "zero_point_term_to_add_eV": {"r²SCAN+rVV10": 0.06}}], "rate_constants": {"about": "log₁₀ of rates in s⁻¹ over one saddle at one site, by harmonic transition-state theory. Each takes its method's energies, and r²SCAN+rVV10's quantum vibrations of the atoms that the zero-point terms cover, with those under 50 cm⁻¹ raised to that. The spread is that of the methods with dispersion. It isn't the whole error, since tunnelling, other paths, anharmonic motion and the other atoms' entropy are left out. None is given where a barrier is too low for the theory, or from a molecule that the method binds by under 3kT. They haven't been checked against measurements, and aren't rates of growth or etching.", "tables": [{"of": "From the gas over the saddle. It's for a free site and an ideal gas at 1 Torr, and holds while adsorbed molecules mostly desorb again. None is given where they would mostly fill the site.", "rates": [{"celsius": 600, "log10_per_second": {"r²SCAN+rVV10": null, "HSE06-D3(BJ)": null, "rev-vdW-DF2": 4.5, "RPBE": 2.2}}, {"celsius": 800, "log10_per_second": {"r²SCAN+rVV10": null, "HSE06-D3(BJ)": null, "rev-vdW-DF2": 4.1, "RPBE": 2.3}}, {"celsius": 1000, "log10_per_second": {"r²SCAN+rVV10": 4.5, "HSE06-D3(BJ)": 4.7, "rev-vdW-DF2": 4.0, "RPBE": 2.4}, "spread_in_decades": 0.7}]}, {"of": "From the adsorbed complex over the saddle. The molecule can desorb instead, so this doesn't rank gases by how readily they react. ", "rates": [{"celsius": 400, "log10_per_second": {"r²SCAN+rVV10": 7.3, "HSE06-D3(BJ)": 6.9, "rev-vdW-DF2": 7.6, "RPBE": 7.8}, "spread_in_decades": 0.7}, {"celsius": 600, "log10_per_second": {"r²SCAN+rVV10": 8.5, "HSE06-D3(BJ)": 8.2, "rev-vdW-DF2": 8.7, "RPBE": 8.9}, "spread_in_decades": 0.5}, {"celsius": 800, "log10_per_second": {"r²SCAN+rVV10": 9.3, "HSE06-D3(BJ)": 9.0, "rev-vdW-DF2": 9.4, "RPBE": 9.6}, "spread_in_decades": 0.4}, {"celsius": 1000, "log10_per_second": {"r²SCAN+rVV10": 9.8, "HSE06-D3(BJ)": 9.5, "rev-vdW-DF2": 9.9, "RPBE": 10.0}, "spread_in_decades": 0.4}]}, {"of": "Backwards from the path's end over the saddle.", "rates": [{"celsius": 400, "log10_per_second": {"r²SCAN+rVV10": -0.9, "HSE06-D3(BJ)": -0.9, "rev-vdW-DF2": -0.2, "RPBE": -0.3}, "spread_in_decades": 0.7}, {"celsius": 600, "log10_per_second": {"r²SCAN+rVV10": 2.2, "HSE06-D3(BJ)": 2.3, "rev-vdW-DF2": 2.8, "RPBE": 2.7}, "spread_in_decades": 0.6}, {"celsius": 800, "log10_per_second": {"r²SCAN+rVV10": 4.2, "HSE06-D3(BJ)": 4.2, "rev-vdW-DF2": 4.7, "RPBE": 4.6}, "spread_in_decades": 0.5}, {"celsius": 1000, "log10_per_second": {"r²SCAN+rVV10": 5.6, "HSE06-D3(BJ)": 5.6, "rev-vdW-DF2": 6.0, "RPBE": 5.9}, "spread_in_decades": 0.4}]}]}, "notes": ["HSE06-D3(BJ)'s values are less sure, since the program warned of the surface before the step, the saddle, the path's end and the adsorbed complex (dispersion reference change)."], "states": {"about": "All of these are r²SCAN+rVV10's, unless a key names another method. An atom's number is its place in the cell, and a bonded neighbour is any atom within about 1.3 times the sum of the covalent radii, which at a saddle can be a mere contact. Energies count from the surface before the step, with any arriving gas far away. An imaginary wavenumber is from DFT's curvature along a direction that the optimiser's model gave, so its size is a lower limit. Stiff vibrations are the harmonic ones above 1300 cm⁻¹, of the atoms around the reacting bonds alone. Bader's charges are left out where their basins were doubtful, and on a slab with covalent bonds between like atoms, where their signs can mislead. Löwdin's are on another scale, and are too positive by the electrons that their orbitals miss, as their mean shows. Atoms' moments are Hirshfeld's. A slab's gap and edges are those of the whole thin slab at its k-points, surface states and underside included, so they aren't the material's own. Those points omit Γ, so they can overstate even the slab's gap, and serve only to compare states. Where a molecule has no bound empty level, its LUMO is a state of its box. The dipole is the whole cell's, and is positive where its positive end is on top.", "in_order": [{"state": "the surface before the step", "is": "a minimum", "bonded_neighbours_Å": {"Si11": "Si12 2.31, Si27 2.38, Si23 2.39", "Si12": "Si11 2.31, Si24 2.33, Si28 2.33"}, "loewdin_charges_e": {"Si11": -0.13, "Si12": 0.23, "mean of all atoms": 0.04}, "moments_muB": {"cell": 1.0, "Si8": 0.56}, "gap_eV": {"r²SCAN+rVV10": 0.6, "HSE06-D3(BJ)": 0.95}, "band_edges_from_the_vacuum_eV": {"r²SCAN+rVV10": {"highest_filled": -5.32, "lowest_empty": -4.72}, "HSE06-D3(BJ)": {"highest_filled": -5.47, "lowest_empty": -4.52}}, "dipole_e_Å": -0.33}, {"state": "the arriving gas", "is": "a molecule of PH₃", "lengths_Å": {"P145–H146": 1.42}, "stiff_vibrations_per_cm": [2395, 2403, 2405], "bonded_neighbours_Å": {"P145": "H146 1.42, H147 1.42, H148 1.42", "H146": "P145 1.42"}, "loewdin_charges_e": {"P145": 0.06, "H146": 0.04, "mean of all atoms": 0.05}, "homo_lumo_gap_eV": {"r²SCAN+rVV10": 6.77, "HSE06-D3(BJ)": 6.92}}, {"state": "the adsorbed complex", "is": "a minimum off the path, the lowest that was found with the gas whole, which may lie at another site", "energy_eV": -1.32, "lengths_Å": {"P145–H146": 1.41, "P145–Si15": 2.29, "P145–Si27": 3.65}, "stiff_vibrations_per_cm": [2384, 2458, 2472], "bonded_neighbours_Å": {"Si15": "P145 2.29, Si27 2.37, Si31 2.37, Si16 2.43", "Si27": "Si43 2.34, Si15 2.37, Si42 2.38, Si11 2.38", "P145": "H148 1.41, H146 1.41, H147 1.41, Si15 2.29", "H146": "P145 1.41"}, "loewdin_charges_e": {"Si15": 0.1, "Si27": 0.04, "P145": 0.47, "H146": 0.08, "mean of all atoms": 0.04}, "moments_muB": {"cell": 1.0, "Si8": 0.57}, "gap_eV": {"r²SCAN+rVV10": 0.6, "HSE06-D3(BJ)": 0.96}, "dipole_e_Å": 0.2, "other_bonds_since_the_reactants": "Si15–P145 formed"}, {"state": "the path's start", "is": "a minimum", "energy_eV": -1.21, "lengths_Å": {"P145–Si12": 2.29, "H146–Si11": 4.12, "P145–H146": 1.41}}, {"state": "the saddle", "is": "a saddle", "energy_eV": -0.56, "lengths_Å": {"P145–Si12": 2.28, "H146–Si11": 2.08, "P145–H146": 1.56}, "angles_deg": {"H146–P145–Si12": 87, "P145–H146–Si11": 114}, "imaginary_wavenumber_per_cm": 897, "stiff_vibrations_per_cm": [1538, 2280, 2450], "bonded_neighbours_Å": {"Si11": "Si27 2.38, Si23 2.38, Si12 2.41", "Si12": "P145 2.28, Si24 2.34, Si28 2.34, Si11 2.41", "P145": "H147 1.41, H148 1.43, H146 1.56, Si12 2.28", "H146": "P145 1.56"}, "loewdin_charges_e": {"Si11": -0.15, "Si12": 0.1, "P145": 0.29, "H146": 0.07, "mean of all atoms": 0.04}, "moments_muB": {"cell": 1.0, "Si8": 0.57}, "gap_eV": {"r²SCAN+rVV10": 0.62, "HSE06-D3(BJ)": 0.99}, "dipole_e_Å": 0.08}, {"state": "the path's end", "is": "a minimum", "energy_eV": -2.43, "lengths_Å": {"P145–Si12": 2.27, "H146–Si11": 1.49, "P145–H146": 3.8}, "stiff_vibrations_per_cm": [2161, 2341, 2363], "bonded_neighbours_Å": {"Si11": "H146 1.49, Si27 2.36, Si23 2.37, Si12 2.41", "Si12": "P145 2.27, Si24 2.36, Si28 2.36, Si11 2.41", "P145": "H147 1.42, H148 1.43, Si12 2.27", "H146": "Si11 1.49"}, "loewdin_charges_e": {"Si11": 0.16, "Si12": 0.14, "P145": 0.0, "H146": -0.04, "mean of all atoms": 0.04}, "moments_muB": {"cell": 1.0, "Si8": 0.57}, "gap_eV": {"r²SCAN+rVV10": 0.62, "HSE06-D3(BJ)": 0.98}, "dipole_e_Å": -0.28}]}, "structures": {"about": "Positions in Å of the reacting groups and the atoms that hold them, with the vacuum along +z. The slab is periodic in its plane, so two bonded atoms may be printed a cell apart. The minima and saddles are r²SCAN+rVV10's.", "the path's start": "Si11 8.26 7.64 15.30; Si12 10.61 7.71 14.77; Si23 7.84 5.81 13.80; Si24 11.40 5.75 13.72; Si27 7.79 9.46 13.82; Si28 11.39 9.70 13.76; P145 11.75 7.71 16.76; H146 11.51 6.63 17.63; H147 11.51 8.82 17.59; H148 13.16 7.71 16.65", "the saddle": "Si11 8.34 7.65 15.14; Si12 10.73 7.70 14.81; Si23 7.83 5.76 13.77; Si24 11.42 5.74 13.74; Si27 7.77 9.52 13.80; Si28 11.41 9.71 13.80; P145 10.73 7.55 17.08; H146 9.20 7.21 16.99; H147 10.59 8.87 17.54; H148 11.86 7.12 17.85", "the path's end": "Si11 8.43 7.65 14.99; Si12 10.84 7.70 14.99; Si23 7.83 5.72 13.75; Si24 11.41 5.79 13.75; Si27 7.79 9.56 13.76; Si28 11.40 9.66 13.80; P145 11.61 7.49 17.12; H146 7.88 7.67 16.38; H147 11.43 8.86 17.44; H148 12.97 7.66 16.74"}, "notes_on_the_results": {"doubts": ["In the adsorbed complex the molecule is bonded to Si15, outside the named site. So a value that counts from or to that complex isn't this site's own."]}, "run_times": ["relaxations with the learned potential PET-MAD and D3(BJ) (144 atoms): 76 s on 8 vCPUs (Intel Xeon).", "r²SCAN+rVV10 relaxation in our DFT code, with the learned potential PET-MAD choosing the steps, 7 runs (144 to 148 atoms): 314 to 982 s each on 16 vCPUs (AMD EPYC, Intel Xeon).", "r²SCAN+rVV10 single point in our DFT code, with a search for lower electronic states, 10 runs (144 to 148 atoms): 158 to 533 s each on 16 vCPUs (AMD EPYC, Intel Xeon).", "search for the step's paths with the learned potential PET-MAD and D3(BJ), 2 runs (148 to 161 atoms): 2,535 to 5,224 s each on 16 vCPUs (AMD EPYC, Intel Xeon).", "r²SCAN+rVV10 relaxation of a molecule in our DFT code, with the learned potential PET-MAD choosing the steps, 2 runs (4 atoms): 12 to 22 s each on 8 vCPUs (AMD EPYC).", "r²SCAN+rVV10 single point of a molecule in our DFT code, with a search for lower electronic states (4 atoms): 16 s on 8 vCPUs (AMD EPYC).", "r²SCAN+rVV10 search for saddles and their ends in our DFT code, with the learned potential PET-MAD choosing the steps (148 atoms): 6,648 s on 16 vCPUs (AMD EPYC).", "rev-vdW-DF2 single point of a molecule in our DFT code, with a search for lower electronic states (4 atoms): 9 s on 8 vCPUs (AMD EPYC).", "RPBE single point of a molecule in our DFT code, with a search for lower electronic states (4 atoms): 6 s on 8 vCPUs (AMD EPYC).", "HSE06-D3(BJ) single point of a molecule in our DFT code, with a search for lower electronic states (4 atoms): 10 s on 8 vCPUs (AMD EPYC).", "rev-vdW-DF2 single point in our DFT code, with a search for lower electronic states (144 atoms): 174 s on 16 vCPUs (AMD EPYC).", "RPBE single point in our DFT code, with a search for lower electronic states (144 atoms): 87 s on 16 vCPUs (AMD EPYC).", "HSE06-D3(BJ) single point in our DFT code, with a search for lower electronic states (144 atoms): 24 s on one H200.", "rev-vdW-DF2 single points on 3 structures in our DFT code, with a search for lower electronic states (148 atoms): 500 s on 16 vCPUs (AMD EPYC).", "RPBE single points on 3 structures in our DFT code, with a search for lower electronic states (148 atoms): 436 s on 16 vCPUs (AMD EPYC).", "HSE06-D3(BJ) single points on 3 structures in our DFT code, with a search for lower electronic states (148 atoms): 61 s on one H200.", "r²SCAN+rVV10 force constants by finite differences in our DFT code, 4 runs (144 to 148 atoms): 1,019 to 2,220 s each on 16 vCPUs (AMD EPYC).", "r²SCAN+rVV10 force constants by finite differences in our DFT code (4 atoms): 36 s on 8 vCPUs (AMD EPYC)."]}